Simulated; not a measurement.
{"material": "YC₂ on AlN(000-1)", "family": "contacts to nitride semiconductors", "design": {"semiconductor": "AlN", "face": "(000-1)", "contact": "YC2"}, "name": "YC₂ on AlN(000-1)", "semiconductor": "AlN", "semiconductor_face": "(000-1)", "contact": "YC2", "contact_structure": "relaxed from COD 1532420", "contact_space_group": "I4/mmm", "spin": "none, so any magnetic order is left out", "terminating_element": null, "segregated_element": null, "method": "Periodic cells of alternating semiconductor and contact, each with two interfaces and its own orientation of the contact, which takes the strain. The learned potential PET-MAD chose each cell's endings and arrangement. Our DFT code then relaxed all but the semiconductor's middle in r²SCAN (PAW, 480 eV). A barrier joins r²SCAN's Fermi level to the bulk's HSE06 band edges through the electrostatic potential in that middle, with spin–orbit coupling in the valence edge. It is the named face's, and the interface energy is the mean of that face's and the opposite one's. The interface energy is against the bulk semiconductor and the strained contact, whose strain energy is the learned potential's, at the chemical potentials given, which are in the middle of any range that is left free, and against the pure element for any added atoms. That with no reservoir has each cell at the potentials that favour it least, of those that the two crystals allow. A relaxation has settled once its forces are under 0.12 eV/Å and the next step promises under 0.03 eV, or once they are under 0.35 eV/Å and two steps have gained under 0.03 eV.", "check_against_measurements": {"summary": "This method failed its comparison with measurements on such contacts. Against published electron barriers of 13 contacts on GaN and AlN, it was 1.16 eV off (root mean square), though studies of n-type and p-type layers differ by more than that among themselves. Within one study, the difference between two contacts was 1.00 eV off, which is worse than the 0.42 eV of predicting none. AlGaN₂, BN, most compounds and interface energies are unchecked. That comparison came before the search was made to favour stoichiometric faces, and a rerun of most of its cases was still worse than predicting none. The calculated gaps of GaN and AlN are 3.15 and 5.61 eV, against a measured 3.43 (Liu et al., MRS Proceedings) and 6.02 (Physical Review B 82, 075208, 2010). So these values are this method's, and aren't known to be a real contact's.", "properties": {}}, "notes": ["on this polar face the barrier is rough, as the potential's slope in the semiconductor's middle is followed in a straight line to the face", "every interface is clean and at 0 K; the search lets the outer 3 to 4 Å of each crystal mix, which for a reactive metal can take up most or all of the contact, as that may be only 11 Å thick", "the search is short and can miss the lowest arrangement, and the barriers have no image lowering or band bending", "the k-mesh is shifted to leave out the zone's centre, so states at a band's very edge aren't sampled; a negative barrier means that the Fermi level lies in the band, and its size is rough", "VASP supplied the band edges' small steps from the k-mesh to the true extrema, and the spin–orbit shift", "in choosing the cells, any more or less N than a stoichiometric face has was priced at whichever end of the semiconductor's range of chemical potentials favours it least", "the search could add or remove outer atoms, so the element that meets the contact needn't be the one that usually ends this face"], "electron_barrier_eV": 2.7, "hole_barrier_eV": 2.91, "hse06_band_gap_eV": 5.61, "interface_energy_J_per_m2": 1.76, "interface_energy_with_no_reservoir_J_per_m2": 2.02, "values_are": "means over the cells", "cells_without_a_result": 0, "barrier_standard_error_eV": 0.19, "barrier_standard_error_is": "from the 0.27 eV by which such a contact's cells usually scatter", "chemical_potentials_against_the_elements_eV": {"Al": -1.63, "N": -1.63, "Y": -0.67, "C": -0.34}, "cells": [{"contact_face": "(110)", "contact_strains_percent": [3.5, 0.4], "area_angstrom2": 33.4, "formula": "C20Al36N36Y12", "electron_barrier_eV": 2.74, "hole_barrier_eV": 2.87, "interface_energy_J_per_m2": 1.83, "rough_electron_barrier_at_the_opposite_face_eV": 1.5, "k_mesh": [6, 4, 1], "largest_force_eV_per_angstrom": 0.117, "relaxation_settled": true, "thickest_mixed_layer_angstrom": 0.0, "contact_atoms": 32, "contact_atoms_over_3.6_angstrom_from_the_semiconductors": 24, "structure_from_the_learned_potential": {"lattice_angstrom": [[4.659, 2.69, 0.0], [-3.106, 5.38, 0.0], [-0.592, 2.812, 37.526]], "species": ["C", "C", "C", "C", "Y", "Y", "Y", "Y", "C", "C", "C", "Al", "Al", "Al", "N", "N", "N", "Al", "N", "Al", "Al", "Al", "Al", "N", "N", "N", "N", "Al", "Al", "Al", "Al", "N", "N", "N", "N", "Al", "Al", "Al", "Al", "N", "N", "N", "N", "Al", "Al", "Al", "Al", "N", "N", "N", "N", "Al", "Al", "Al", "Al", "N", "N", "N", "N", "Al", "Al", "Al", "Al", "N", "N", "N", "N", "Al", "Al", "Al", "Al", "N", "N", "N", "N", "Al", "Al", "Al", "Al", "N", "N", "N", "N", "Y", "Y", "C", "C", "Y", "C", "Y", "C", "C", "C", "C", "Y", "Y", "C", "C", "C", "C", "Y", "Y", "C", "C"], "cartesian_positions_angstrom": [[1.818, 1.701, -15.119], [-0.642, 5.959, -15.103], [3.269, 4.569, -14.964], [2.626, 5.691, -14.939], [1.385, 7.805, -14.901], [0.593, 3.852, -14.776], [-1.052, 6.507, -12.699], [3.199, 4.717, -12.503], [4.449, 2.752, -12.489], [0.996, 3.29, -12.239], [0.328, 4.5, -12.224], [1.529, 8.027, -10.519], [0.077, 5.274, -10.268], [1.504, 2.748, -10.264], [-1.514, 6.263, -9.83], [3.115, 3.598, -9.686], [1.536, 6.308, -9.642], [-1.534, 2.73, -9.434], [0.056, 3.601, -9.472], [-1.559, 6.262, -7.839], [3.116, 3.494, -7.723], [1.466, 6.337, -7.701], [0.086, 3.628, -7.599], [3.085, 5.371, -7.32], [0.027, 0.023, -7.164], [1.583, 2.638, -7.151], [-0.03, 5.414, -7.14], [3.095, 5.373, -5.273], [-0.013, 5.396, -5.233], [0.016, 0.012, -5.244], [1.567, 2.666, -5.238], [1.559, 6.277, -4.717], [1.552, 0.895, -4.669], [3.109, 3.592, -4.714], [-0.006, 3.578, -4.742], [1.553, 6.276, -2.781], [1.553, 0.897, -2.781], [3.106, 3.586, -2.781], [0.0, 3.586, -2.781], [3.106, 5.38, -2.193], [0.0, 5.38, -2.193], [0.0, 0.0, -2.193], [1.553, 2.69, -2.193], [3.106, 5.38, -0.294], [0.0, 5.38, -0.294], [0.0, 0.0, -0.294], [1.553, 2.69, -0.294], [1.553, 6.276, 0.294], [1.553, 0.897, 0.294], [3.106, 3.586, 0.294], [0.0, 3.586, 0.294], [1.553, 6.276, 2.193], [1.553, 0.897, 2.193], [3.106, 3.586, 2.193], [0.0, 3.586, 2.193], [3.106, 5.38, 2.781], [0.0, 5.38, 2.781], [0.0, 0.0, 2.781], [1.553, 2.69, 2.781], [3.105, 5.38, 4.676], [0.0, 5.379, 4.678], [0.003, 0.001, 4.67], [1.554, 2.688, 4.674], [1.551, 6.281, 5.28], [1.551, 0.897, 5.284], [3.109, 3.583, 5.276], [0.0, 3.583, 5.28], [3.113, 3.579, 7.158], [-0.001, 3.576, 7.166], [1.544, 6.288, 7.166], [1.555, 0.902, 7.172], [3.086, 5.367, 7.756], [-0.001, 5.372, 7.762], [1.565, 2.697, 7.782], [0.009, 0.012, 7.81], [3.037, 5.357, 9.62], [0.002, 5.301, 9.631], [1.555, 2.731, 9.665], [0.062, 0.045, 9.709], [-0.051, 3.527, 10.235], [1.627, 0.945, 10.325], [1.518, 6.289, 10.328], [3.138, 3.584, 10.43], [-0.011, 6.93, 11.965], [-0.58, 2.69, 12.298], [0.187, 4.74, 13.298], [0.224, 5.738, 14.147], [-2.238, 5.234, 14.817], [-0.462, 1.892, 14.753], [1.734, 3.528, 14.884], [-1.266, 2.92, 14.803], [0.002, 6.89, 14.793], [1.243, 4.437, 17.305], [0.501, 0.419, 17.39], [0.055, 6.591, 17.37], [-0.771, 2.531, 17.321], [1.894, 3.311, 17.356], [-1.951, 4.685, 17.378], [-1.075, 3.104, 19.942], [2.813, 1.766, 19.981], [-2.296, 5.24, 19.986], [1.573, 3.898, 19.904], [-0.43, 1.991, 19.944], [0.352, 6.036, 19.962]]}, "structure_relaxed_in_r2scan": {"lattice_angstrom": [[4.659, 2.69, 0.0], [-3.106, 5.38, 0.0], [-0.779, 2.886, 37.604]], "species": ["C", "C", "C", "C", "Y", "Y", "Y", "Y", "C", "C", "C", "Al", "Al", "Al", "N", "N", "N", "Al", "N", "Al", "Al", "Al", "Al", "N", "N", "N", "N", "Al", "Al", "Al", "Al", "N", "N", "N", "N", "Al", "Al", "Al", "Al", "N", "N", "N", "N", "Al", "Al", "Al", "Al", "N", "N", "N", "N", "Al", "Al", "Al", "Al", "N", "N", "N", "N", "Al", "Al", "Al", "Al", "N", "N", "N", "N", "Al", "Al", "Al", "Al", "N", "N", "N", "N", "Al", "Al", "Al", "Al", "N", "N", "N", "N", "Y", "Y", "C", "C", "Y", "C", "Y", "C", "C", "C", "C", "Y", "Y", "C", "C", "C", "C", "Y", "Y", "C", "C"], "cartesian_positions_angstrom": [[1.79, 1.659, -15.161], [-0.639, 5.942, -15.164], [3.265, 4.457, -15.129], [2.711, 5.644, -15.073], [1.431, 7.711, -15.021], [0.59, 3.837, -14.892], [-1.057, 6.423, -12.729], [3.215, 4.606, -12.771], [4.517, 2.663, -12.516], [1.007, 3.267, -12.337], [0.386, 4.48, -12.325], [1.523, 8.024, -10.527], [0.077, 5.277, -10.266], [1.496, 2.739, -10.287], [-1.519, 6.262, -9.83], [3.099, 3.584, -9.697], [1.518, 6.305, -9.625], [-1.551, 2.744, -9.954], [0.021, 3.58, -9.513], [-1.552, 6.267, -7.852], [3.112, 3.564, -7.775], [1.525, 6.302, -7.735], [0.019, 3.59, -7.66], [3.086, 5.37, -7.182], [0.015, 0.021, -7.182], [1.574, 2.66, -7.172], [-0.017, 5.398, -7.157], [3.097, 5.372, -5.271], [-0.008, 5.39, -5.261], [0.008, 0.01, -5.275], [1.564, 2.676, -5.269], [1.553, 6.281, -4.69], [1.552, 0.896, -4.673], [3.107, 3.585, -4.686], [-0.001, 3.582, -4.701], [1.553, 6.276, -2.781], [1.553, 0.897, -2.781], [3.106, 3.586, -2.781], [0.0, 3.586, -2.781], [3.106, 5.38, -2.193], [0.0, 5.38, -2.193], [0.0, 0.0, -2.193], [1.553, 2.69, -2.193], [3.106, 5.38, -0.294], [0.0, 5.38, -0.294], [0.0, 0.0, -0.294], [1.553, 2.69, -0.294], [1.553, 6.276, 0.294], [1.553, 0.897, 0.294], [3.106, 3.586, 0.294], [0.0, 3.586, 0.294], [1.553, 6.276, 2.193], [1.553, 0.897, 2.193], [3.106, 3.586, 2.193], [0.0, 3.586, 2.193], [3.106, 5.38, 2.781], [0.0, 5.38, 2.781], [0.0, 0.0, 2.781], [1.553, 2.69, 2.781], [3.105, 5.377, 4.688], [-0.001, 5.378, 4.689], [0.003, -0.001, 4.681], [1.554, 2.685, 4.686], [1.551, 6.28, 5.264], [1.552, 0.894, 5.274], [3.11, 3.579, 5.262], [0.0, 3.582, 5.264], [3.113, 3.571, 7.164], [0.003, 3.576, 7.171], [1.547, 6.285, 7.168], [1.554, 0.895, 7.187], [3.09, 5.365, 7.72], [0.006, 5.371, 7.736], [1.563, 2.692, 7.751], [0.007, 0.003, 7.787], [3.04, 5.342, 9.597], [0.01, 5.309, 9.63], [1.544, 2.716, 9.664], [0.059, 0.036, 9.727], [-0.057, 3.528, 10.192], [1.635, 0.929, 10.27], [1.534, 6.275, 10.32], [3.119, 3.58, 10.37], [-0.063, 6.931, 12.0], [-0.781, 2.874, 12.298], [0.243, 4.812, 13.274], [0.184, 5.782, 14.17], [-2.328, 5.297, 14.878], [-0.587, 1.942, 14.757], [1.632, 3.547, 14.946], [-1.346, 3.012, 14.804], [-0.143, 6.934, 14.764], [1.127, 4.437, 17.32], [0.399, 0.493, 17.4], [-0.03, 6.598, 17.374], [-0.893, 2.596, 17.294], [1.843, 3.338, 17.38], [-2.091, 4.74, 17.373], [-1.215, 3.124, 19.915], [2.703, 1.798, 19.995], [-2.425, 5.275, 20.008], [1.438, 3.917, 19.84], [-0.545, 2.029, 19.945], [0.212, 6.052, 19.948]]}}, {"contact_face": "(001)", "contact_strains_percent": [3.5, -0.4], "area_angstrom2": 41.8, "formula": "C27Al45N45Y15", "electron_barrier_eV": 2.65, "hole_barrier_eV": 2.96, "interface_energy_J_per_m2": 1.69, "rough_electron_barrier_at_the_opposite_face_eV": 2.24, "k_mesh": [6, 4, 1], "largest_force_eV_per_angstrom": 0.204, "relaxation_settled": true, "thickest_mixed_layer_angstrom": 0.0, "contact_atoms": 42, "contact_atoms_over_3.6_angstrom_from_the_semiconductors": 27, "structure_from_the_learned_potential": {"lattice_angstrom": [[4.659, 2.69, 0.0], [-6.212, 5.38, 0.0], [0.638, -3.806, 37.925]], "species": ["C", "C", "C", "C", "C", "C", "Y", "Y", "Y", "C", "C", "C", "Al", "Al", "Al", "Al", "Al", "N", "N", "N", "N", "N", "Al", "Al", "Al", "Al", "Al", "N", "N", "N", "N", "N", "Al", "Al", "Al", "Al", "Al", "N", "N", "N", "N", "N", "Al", "Al", "Al", "Al", "Al", "N", "N", "N", "N", "N", "Al", "Al", "Al", "Al", "Al", "N", "N", "N", "N", "N", "Al", "Al", "Al", "Al", "Al", "N", "N", "N", "N", "N", "Al", "Al", "Al", "Al", "Al", "N", "N", "N", "N", "N", "Al", "Al", "Al", "Al", "Al", "N", "N", "N", "N", "N", "Al", "Al", "Al", "Al", "Al", "N", "N", "N", "N", "N", "C", "Y", "Y", "Y", "C", "C", "C", "C", "C", "Y", "Y", "Y", "C", "C", "C", "C", "C", "C", "Y", "Y", "Y", "C", "C", "C", "C", "C", "C", "Y", "Y", "Y"], "cartesian_positions_angstrom": [[-0.308, 5.883, -15.617], [-1.35, 2.314, -15.586], [-3.949, 6.78, -15.587], [-1.634, 8.117, -13.66], [-2.655, 4.588, -13.609], [1.013, 3.64, -13.564], [-3.981, 6.799, -13.301], [-0.286, 5.843, -13.302], [-1.368, 2.349, -13.28], [-1.644, 8.094, -12.356], [-2.699, 4.728, -12.29], [1.098, 3.58, -12.222], [4.655, 2.692, -10.344], [-3.047, 5.298, -10.343], [1.499, 2.802, -10.328], [-1.562, 2.707, -9.959], [0.025, 5.338, -10.114], [-4.622, 6.307, -9.855], [3.105, 3.571, -9.684], [-1.548, 6.276, -9.719], [-0.005, 3.58, -9.53], [-3.126, 3.588, -9.566], [1.567, 0.906, -7.829], [3.11, 3.557, -7.738], [-1.56, 6.285, -7.767], [0.012, 3.579, -7.642], [-3.126, 3.604, -7.664], [0.027, 0.008, -7.217], [1.569, 2.665, -7.173], [-3.112, 5.407, -7.188], [-0.022, 5.387, -7.155], [-1.566, 2.669, -7.176], [-3.109, 5.395, -5.264], [-1.557, 2.679, -5.249], [-0.011, 5.386, -5.243], [0.012, 0.002, -5.278], [1.564, 2.675, -5.255], [1.551, 0.892, -4.686], [-3.106, 3.592, -4.703], [-1.559, 6.284, -4.692], [3.112, 3.578, -4.698], [0.002, 3.581, -4.704], [1.553, 0.897, -2.781], [-3.106, 3.586, -2.781], [-1.553, 6.276, -2.781], [3.106, 3.586, -2.781], [0.0, 3.586, -2.781], [-3.106, 5.38, -2.193], [-1.553, 2.69, -2.193], [0.0, 5.38, -2.193], [0.0, 0.0, -2.193], [1.553, 2.69, -2.193], [-3.106, 5.38, -0.294], [-1.553, 2.69, -0.294], [0.0, 5.38, -0.294], [0.0, 0.0, -0.294], [1.553, 2.69, -0.294], [1.553, 0.897, 0.294], [-3.106, 3.586, 0.294], [-1.553, 6.276, 0.294], [3.106, 3.586, 0.294], [0.0, 3.586, 0.294], [1.553, 0.897, 2.193], [-3.106, 3.586, 2.193], [-1.553, 6.276, 2.193], [3.106, 3.586, 2.193], [0.0, 3.586, 2.193], [-3.106, 5.38, 2.781], [-1.553, 2.69, 2.781], [0.0, 5.38, 2.781], [0.0, 0.0, 2.781], [1.553, 2.69, 2.781], [-3.102, 5.377, 4.676], [-1.553, 2.692, 4.674], [-0.001, 5.382, 4.677], [0.002, -0.004, 4.67], [1.554, 2.69, 4.674], [1.553, 0.892, 5.272], [-3.107, 3.585, 5.288], [-1.555, 6.278, 5.292], [3.112, 3.587, 5.276], [-0.001, 3.588, 5.278], [-4.651, 6.266, 7.148], [-0.0, 3.597, 7.161], [3.122, 3.59, 7.154], [-3.123, 3.584, 7.18], [-1.558, 6.272, 7.186], [-1.553, 2.686, 7.78], [1.57, 2.687, 7.736], [-0.012, 5.374, 7.797], [-3.116, 5.379, 7.792], [0.007, 0.011, 7.805], [-1.56, 2.831, 9.639], [1.49, 2.623, 9.573], [-3.132, 5.377, 9.687], [-0.022, 5.359, 9.709], [-6.08, 5.328, 9.679], [-3.137, 3.579, 10.302], [0.051, 3.542, 10.276], [3.118, 3.593, 10.278], [-1.572, 6.283, 10.318], [-4.645, 6.322, 10.365], [2.902, 3.491, 11.574], [-2.318, 6.211, 12.53], [0.182, 2.413, 12.444], [-3.235, 2.957, 12.599], [2.675, 3.374, 12.824], [-1.286, 4.182, 13.067], [-2.257, 6.592, 14.908], [0.395, 2.002, 14.848], [1.274, 5.632, 14.973], [-1.006, 4.286, 15.448], [2.633, 3.396, 15.535], [-4.592, 5.167, 15.777], [-2.262, 6.56, 16.205], [-3.318, 2.959, 16.259], [0.332, 2.023, 16.141], [2.635, 3.401, 17.993], [-4.602, 5.198, 18.123], [-0.98, 4.286, 17.99], [-3.309, 2.965, 18.663], [0.315, 2.047, 18.602], [-2.277, 6.545, 18.641], [2.643, 3.41, 19.284], [-4.603, 5.208, 19.415], [-0.978, 4.31, 19.275], [-3.299, 2.96, 21.049], [0.31, 2.083, 21.017], [-2.268, 6.553, 21.048], [-4.598, 5.218, 21.893], [-0.982, 4.322, 21.769], [2.653, 3.415, 21.81]]}, "structure_relaxed_in_r2scan": {"lattice_angstrom": [[4.659, 2.69, 0.0], [-6.212, 5.38, 0.0], [0.743, -3.831, 37.948]], "species": ["C", "C", "C", "C", "C", "C", "Y", "Y", "Y", "C", "C", "C", "Al", "Al", "Al", "Al", "Al", "N", "N", "N", "N", "N", "Al", "Al", "Al", "Al", "Al", "N", "N", "N", "N", "N", "Al", "Al", "Al", "Al", "Al", "N", "N", "N", "N", "N", "Al", "Al", "Al", "Al", "Al", "N", "N", "N", "N", "N", "Al", "Al", "Al", "Al", "Al", "N", "N", "N", "N", "N", "Al", "Al", "Al", "Al", "Al", "N", "N", "N", "N", "N", "Al", "Al", "Al", "Al", "Al", "N", "N", "N", "N", "N", "Al", "Al", "Al", "Al", "Al", "N", "N", "N", "N", "N", "Al", "Al", "Al", "Al", "Al", "N", "N", "N", "N", "N", "C", "Y", "Y", "Y", "C", "C", "C", "C", "C", "Y", "Y", "Y", "C", "C", "C", "C", "C", "C", "Y", "Y", "Y", "C", "C", "C", "C", "C", "C", "Y", "Y", "Y"], "cartesian_positions_angstrom": [[-0.279, 5.955, -15.64], [-1.321, 2.395, -15.604], [-3.903, 6.863, -15.577], [-1.602, 8.204, -13.667], [-2.623, 4.648, -13.604], [1.046, 3.735, -13.532], [-3.944, 6.869, -13.294], [-0.266, 5.946, -13.335], [-1.316, 2.421, -13.324], [-1.617, 8.172, -12.352], [-2.639, 4.728, -12.274], [1.103, 3.712, -12.183], [4.659, 2.707, -10.356], [-3.045, 5.296, -10.346], [1.5, 2.809, -10.321], [-1.566, 2.713, -10.133], [0.034, 5.316, -10.186], [-4.615, 6.311, -9.821], [3.106, 3.584, -9.67], [-1.535, 6.274, -9.719], [-0.026, 3.573, -9.535], [-3.125, 3.57, -9.579], [1.568, 0.907, -7.849], [3.109, 3.576, -7.765], [-1.55, 6.282, -7.795], [-0.005, 3.575, -7.675], [-3.119, 3.589, -7.703], [0.023, 0.007, -7.209], [1.566, 2.671, -7.17], [-3.107, 5.4, -7.19], [-0.018, 5.382, -7.147], [-1.568, 2.672, -7.142], [-3.108, 5.391, -5.28], [-1.559, 2.682, -5.252], [-0.009, 5.383, -5.256], [0.01, 0.002, -5.291], [1.561, 2.678, -5.269], [1.553, 0.892, -4.68], [-3.11, 3.593, -4.682], [-1.558, 6.283, -4.682], [3.112, 3.578, -4.682], [0.003, 3.582, -4.683], [1.553, 0.897, -2.781], [-3.106, 3.586, -2.781], [-1.553, 6.276, -2.781], [3.106, 3.586, -2.781], [0.0, 3.586, -2.781], [-3.106, 5.38, -2.193], [-1.553, 2.69, -2.193], [0.0, 5.38, -2.193], [0.0, 0.0, -2.193], [1.553, 2.69, -2.193], [-3.106, 5.38, -0.294], [-1.553, 2.69, -0.294], [0.0, 5.38, -0.294], [0.0, 0.0, -0.294], [1.553, 2.69, -0.294], [1.553, 0.897, 0.294], [-3.106, 3.586, 0.294], [-1.553, 6.276, 0.294], [3.106, 3.586, 0.294], [0.0, 3.586, 0.294], [1.553, 0.897, 2.193], [-3.106, 3.586, 2.193], [-1.553, 6.276, 2.193], [3.106, 3.586, 2.193], [0.0, 3.586, 2.193], [-3.106, 5.38, 2.781], [-1.553, 2.69, 2.781], [0.0, 5.38, 2.781], [0.0, 0.0, 2.781], [1.553, 2.69, 2.781], [-3.107, 5.375, 4.684], [-1.558, 2.693, 4.681], [-0.004, 5.382, 4.686], [-0.001, -0.009, 4.678], [1.549, 2.689, 4.682], [1.549, 0.891, 5.259], [-3.11, 3.585, 5.278], [-1.559, 6.272, 5.283], [3.11, 3.587, 5.254], [-0.005, 3.588, 5.268], [-4.654, 6.259, 7.153], [-0.004, 3.6, 7.169], [3.115, 3.591, 7.14], [-3.129, 3.583, 7.191], [-1.566, 6.26, 7.199], [-1.559, 2.683, 7.75], [1.569, 2.685, 7.695], [-0.014, 5.375, 7.785], [-3.123, 5.372, 7.785], [-0.007, 0.005, 7.761], [-1.559, 2.82, 9.627], [1.476, 2.619, 9.55], [-3.136, 5.38, 9.727], [-0.02, 5.349, 9.738], [-6.099, 5.331, 9.651], [-3.124, 3.569, 10.287], [0.04, 3.527, 10.219], [3.096, 3.585, 10.2], [-1.575, 6.293, 10.276], [-4.673, 6.319, 10.292], [2.96, 3.561, 11.512], [-1.988, 6.356, 12.62], [0.356, 2.471, 12.52], [-3.059, 3.147, 12.655], [2.832, 3.531, 12.781], [-1.056, 4.292, 13.062], [-2.121, 6.663, 14.978], [0.534, 2.126, 14.877], [1.447, 5.704, 15.014], [-0.82, 4.346, 15.486], [2.799, 3.496, 15.54], [-4.44, 5.257, 15.814], [-2.116, 6.614, 16.271], [-3.16, 3.024, 16.304], [0.502, 2.115, 16.181], [2.81, 3.474, 18.008], [-4.448, 5.26, 18.162], [-0.839, 4.363, 18.008], [-3.157, 3.036, 18.68], [0.475, 2.114, 18.585], [-2.121, 6.596, 18.662], [2.792, 3.484, 19.295], [-4.448, 5.267, 19.457], [-0.826, 4.356, 19.295], [-3.154, 3.009, 21.086], [0.462, 2.148, 21.021], [-2.119, 6.61, 21.054], [-4.447, 5.276, 21.943], [-0.846, 4.386, 21.824], [2.798, 3.467, 21.858]]}}], "notes_on_the_results": {"notes": ["the search could add or remove atoms at the chemical potentials given, as if from a reservoir, and the interface energy includes what that gained; had the two crystals been their only source, with pure elements left over, the same cells would give 2.02 J/m², or less if those elements reacted in turn"]}, "run_times": ["structure search with the learned potential PET-MAD, 4 runs (104 to 205 atoms): 580 to 877 s each on 16 vCPUs (AMD EPYC, Intel Xeon).", "r²SCAN relaxation in our DFT code, 2 runs (104 to 132 atoms): 236 to 587 s each on 16 vCPUs (Intel Xeon).", "r²SCAN single point in our DFT code (104 atoms): 190 s on 16 vCPUs (Intel Xeon).", "r²SCAN single point in our DFT code (132 atoms): 258 s on 16 vCPUs (Intel Xeon)."]}